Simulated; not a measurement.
{"formula": "Na2Ba6Mn2Ru2O17", "space_group": "P6_3/mmc", "property": "refractive index and optical absorption", "method": {"name": "r²SCAN+U by independent particles, moved to HSE06's gap, without excitons, local fields, phonons or spin–orbit coupling", "program": "dft", "known_error": "We have no test on magnets, and in our tests on 54 other crystals with direct gaps over 1.2 eV, it missed the refractive index measured below the gap by 3% on average."}, "notes": ["In a magnet one shift for all transitions is crude, and those within an ion's own shell, which colour many such crystals, are missing. Its magnetic order, with its orbitals, has less symmetry than the given structure, and so adds to any difference between polarisations. Domains, or warmth, would average that part out.", "The onsets share the error of HSE06's gap. In our tests on 44 magnetic insulators of 3d metals, HSE06 missed the measured gap, mostly an edge of absorption, by 0.7 eV on average, and was usually too wide.", "The remaining notes are on the crystal's structure and ground state.", "r²SCAN+U can choose the wrong magnetic order, or give one to a crystal that really has none."], "caution": "Some of these results are doubtful; see the notes after them.", "structure": {"cell": {"a": 5.829, "c": 29.61}, "sites": [["Na", "4e", 0, 0, 0.1245], ["Ba", "2a", 0, 0, 0], ["Ba", "2b", 0, 0, 0.25], ["Ba", "4f", "1/3", "2/3", 0.0924], ["Ba", "4f", "1/3", "2/3", 0.6784], ["Mn", "4f", "1/3", "2/3", 0.5524], ["Ru", "4f", "1/3", "2/3", 0.2046], ["O", "4f", "1/3", "2/3", 0.0039], ["O", "6h", 0.4876, 0.9752, 0.25], ["O", "12k", 0.1774, 0.3548, 0.1701], ["O", "12k", 0.1769, 0.3538, 0.5734]], "relaxed_in": "r²SCAN+U (U = 1.7 eV on Mn)", "starting_structure": "a measured one from the Crystallography Open Database"}, "values": {"refractive_index_at_long_wavelengths": 2.09, "electronic_permittivity": 4.36, "refractive_index_at_589_nm": 2.19, "refractive_index_at_589_nm_by_polarisation": {"across c": 2.14, "along c": 2.27}, "birefringence_at_long_wavelengths": 0.097, "birefringence_at_589_nm": 0.14, "abbe_number": 11, "onset_of_direct_absorption_at_1_per_μm_eV": 2.93, "onset_above_band_gap_eV": 0.06, "onset_of_direct_absorption_at_10_per_μm_eV": 3.04, "direct_absorption_at_589_nm_per_μm": 0, "efficiency_of_an_ideal_solar_cell_0.5_μm_thick_by_direct_absorption_percent": 5.5}, "ground_state": {"method": "r²SCAN+U", "program": "dft", "energy_above_hull_meV_per_atom": 0, "magnetic_order": "antiferromagnetic"}, "notes_on_the_results": {"notes": ["Every transition is moved up by 1.32 eV, which makes the least direct gap 2.89 eV, as in HSE06. The band gap in HSE06 is 2.87 eV, and without phonons nothing is absorbed between the two.", "The transition across r²SCAN+U's least direct gap is forbidden or nearly so: its Kane energy 2|p|²/m is under 0.01 eV. The first transition at that point whose mean Kane energy is 1 eV or more lies 1.30 eV higher.", "The polarisations' onsets lie close together: their spread, from where one reaches 1 per μm to where all do, is 0.08 eV.", "Up to 10 eV, the mean ε₂, smoothed by 0.1 eV, has 6 peaks, of which the lowest in energy and the most prominent are 2.2 at 3.2 eV, 2.4 at 4.6 eV, 5.7 at 7.5 eV and 5.9 at 8.7 eV.", "Sunlight (AM1.5G) offers 2.6 mA/cm² above the band gap of 2.87 eV, of which a film 500 nm thick on a mirror, with no reflection at its front, absorbs 2.3. With only the radiative loss of a perfect absorber with that gap, a film's efficiency would be 5.5%.", "The order of its spins splits polarisations that the given structure makes alike, so the spread of the onsets is unsure, and the birefringence may owe something to that order.", "HSE06 can hold up moments and open a false gap in a compound of a 4d or 5d metal that is really a metal, as many ruthenates and molybdates are.", "The remaining notes are on the crystal's structure and ground state.", "The crystal has moments on Ru, which has no U, and in our tests on such compounds the gap in r²SCAN+U was typically a third of HSE06's.", "The ground state leaves out spin–orbit coupling, which is strong on Ru, and can change or remove the moments, and with them the order and any gap."]}, "run_times": {"this_property": ["HSE06 single point with band energies (116 atoms, 6 k-points, bands at 3 k-points, spin-polarised): 8.1 min on 32 vCPUs (AMD EPYC).", "r²SCAN+U single point with independent-particle optics (116 atoms, 48 k-points, 1,045 bands, k·p interpolation between the k-points, spin-polarised): 15 min on 32 vCPUs (AMD EPYC).", "r²SCAN+U single point with independent-particle optics (116 atoms, 48 k-points, 1 k-point for the optics, 365 empty bands, spin-polarised): 28 min on 32 vCPUs (Intel Xeon).", "Together these used 27 vCPU-hours."]}}